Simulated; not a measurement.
{"formula": "CuNi2Te4", "space_group": "Fd-3m", "property": "orbital make-up of the electronic states", "method": {"name": "r²SCAN, with Löwdin's projections of the states", "program": "our DFT code", "known_error": "In our tests on 61 crystals, our DFT code and VASP agreed within 0.05 eV on a centre and 1 point on a share nine times in ten, but another choice of orbitals often changes a share by 10 to 60% of itself, and typically moves a centre by 0.1 eV, or by 0.3 for an early metal's d and 0.7 for a metal's p."}, "notes": ["Our DFT code projects the states on free atoms' orbitals, made orthogonal by Löwdin's method, and our own script averages over energy, so counts and shares are approximate.", "A shell's centre is the mean energy of the middle 80% of its filled states, over all its element's atoms, and its marks are the means around their 10% and 90% points. Its count includes its share of the bonds, so a formally empty shell has one too.", "Energies are from the Fermi level, and states are counted down to −12 eV, or −17 for Te 5s and Te 5p. A shell may have gaps between its marks, so its centre is a mean and needn't be a level. Weight in a distant band can pull a mark far out, and the centre too.", "Densities of states are of both spins, and are converged to about 5%, except beside narrow peaks and in dips. Those at the Fermi level are averaged over about 0.1 eV, so beside a steep edge they take in its tail.", "The rest of the states lies in shells that aren't named, such as most elements' outer s, or in no orbital, as between the atoms. Most metals' empty p shells aren't projected on, so their neighbours' counts and shares take in part of that weight.", "These states are calculated without spin–orbit coupling, which would split Te 5p."], "values": {"filled_shells": {"Cu 3d": {"electrons_per_atom": 9.7, "centre_eV": -3.13, "lower_mark_eV": -4.2, "upper_mark_eV": -2.1}, "Ni 3d": {"electrons_per_atom": 8.8, "centre_eV": -2.55, "lower_mark_eV": -4.0, "upper_mark_eV": -1.4}, "Te 5s": {"electrons_per_atom": 1.9, "centre_eV": -11.92, "lower_mark_eV": -13.2, "upper_mark_eV": -8.1}, "Te 5p": {"electrons_per_atom": 4.3, "centre_eV": -3.68, "lower_mark_eV": -6.0, "upper_mark_eV": -1.0}}, "states_at_the_fermi_level_per_eV_per_atom": 0.51, "mean_states_per_eV_per_atom_in_ranges_from_the_fermi_level": {"−1.5 to 0 eV": 0.44, "−0.3 to 0 eV": 0.64, "0 to 0.3 eV": 0.68, "0 to 1.5 eV": 0.64}, "shares_at_the_fermi_level_percent": {"Te 5p": 55, "Ni 3d": 32, "Cu 3d": 4, "Te 5s": 3, "the rest": 6}, "states_at_the_fermi_level_per_eV_per_atom_of_its_element": {"Cu 3d": 0.15, "Ni 3d": 0.57, "Te 5s": 0.03, "Te 5p": 0.49}}, "structure": {"origin_choice": 2, "cell": {"a": 10.805}, "sites": [["Cu", "8a", 0.125, 0.125, 0.125], ["Ni", "16d", 0.5, 0.5, 0.5], ["Te", "32e", 0.2609, 0.2609, 0.2609]], "relaxed_in": "r²SCAN", "starting_structure": "a calculated one from the Alexandria database"}, "ground_state": {"method": "r²SCAN", "program": "our DFT code", "energy_above_hull_meV_per_atom": 7, "magnetic_order": "none"}, "notes_on_the_results": {"notes": ["Within 1.5 eV of the Fermi level the density of states, per eV and atom and averaged over about 0.1 eV, is highest (0.74) at +0.20 eV. Within 1.5 eV of the Fermi level it is lowest (0.25) at −1.05 eV."]}, "run_times": {"this_property": ["Our DFT code, r²SCAN single point with density of states (14 atoms, 6×6×6 k-mesh, 11×11×11 k-mesh for the density of states): 32 s on 16 vCPUs (Intel Xeon)."]}}